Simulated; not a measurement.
{"property": "formation energy and charge levels of a defect in a 2D semiconductor or insulator", "host": "monolayer SnS₂ (1T)", "formula": "SnS2", "defect": "Cd on a site of Sn", "symbol": "Cd_Sn", "series": ["Atoms on a site of Sn, in monolayer SnS₂, with what is put in changing", "Monolayers with Cd on the site of a cation, with the host changing"], "method": "Plane-wave PAW DFT in our DFT code, on a free-standing monolayer that repeats only in its plane, with no symmetry and no vibrations. r²SCAN+rVV10 made 96 rough relaxations in a cell of 36 sites at one k-point, from different sites, remade bonds, random moves and net spins, and from the lowest neutral shapes among 120 relaxations in the learned potential PET-MAD and in another. r²SCAN+rVV10 relaxed the lowest few at each charge in the main cell of 108 sites at Γ, and HSE06, which has no dispersion here, relaxed the lowest few of those, and each charge's shape at the next. r²SCAN+rVV10 also tried HSE06's lowest. rev-vdW-DF2 relaxed only r²SCAN+rVV10's lowest, or failing that HSE06's. Each of these three functionals has its own lattice, which is held. Forces were brought under 0.025 eV/Å. The charges from −2 to +2 were tried. The screened hybrid is a single point on HSE06's structure. It is r²SCAN with a share of exact exchange that follows the sheet's calculated screening, from 13% at short range to 100% at long range. Spin–orbit coupling is only in the values that name it, which are single points with any moment along the normal. Each listed charge's lowest state in the main cell was tested by our DFT code's search for lower electronic states. A charged cell is corrected to a lone defect by our own form of the dielectric-slab correction (after Komsa and others, Phys. Rev. X 4, 031044), with r²SCAN+rVV10's static polarisabilities and the far atoms' potentials.", "lab_check_and_known_error": "This kind missed its lab check for levels, sites and ionisation energies, and passed it for the type of doping. The levels were measured by tunnelling in Mo and W dichalcogenides on substrates, while these sheets are free, and are themselves uncertain by 0.1 to 0.35 eV. With spin–orbit shifts added, HSE06's one-electron levels missed 21 measured depths by 0.30 eV on average (14% of the gap, against a mark of 10%), mostly by being shallower, and ordered 87% of clearly different pairs rightly. Its charge transition levels missed 12 by 0.29 eV (15%), the screened hybrid's by 0.27 (14%), and both ordered only 55% rightly. HSE06 had the measured type of doping in 24 of 26 cases, and the site, shape or spin in 10 of 14, some of them measured on thicker crystals, and two hosts' ionisation energies missed by 3% on average. Before doubtful measurements were set aside those were 25 of 29, 10 of 15 and, for three hosts, 6%. No formation energy was checked against a measurement. In r²SCAN+rVV10, and mostly in Mo and W dichalcogenides, a cell about twice as large moved formation energies and levels by 0.02 eV on average (under 1% of the mean energy or gap), though a shallow carrier's can move by 0.2. In that functional VASP repeated 49 formation energies to 0.02 eV on average (0.7% of their mean size), and 99 levels to under 0.01 eV (0.3% of the gap). In 59 cases from across this kind, a search with three times the starts found an HSE06 state that was over 0.1 eV lower (4% of a typical gap) at 10 of 195 charges, by up to 0.85 eV, though at none in a Mo or W dichalcogenide.", "definitions": "A defect counts as named while its guests stay near their sites and no other atom leaves its own by most of a bond. Other defects of the same atoms, such as swaps, weren't searched in full. Charge transition levels are thermodynamic, between the lowest shapes and spins found at each charge, and include the weakly screened energy of charging a sheet in vacuum. Of the band gaps, only the screened hybrid's and G₀W₀'s have that energy too, so a level just beyond another method's edge (a negative depth) can be inside a free sheet's gap. The screened hybrid's depths can be a few tenths of an eV too large, as its gap is mostly wider than G₀W₀'s and lacks spin–orbit coupling. A substrate or a dielectric would narrow the gap, and make donors and acceptors shallower. A carrier spreads over the cell if its mean weight on the outer half of the atoms is over 60% of that on all. A charge that is only such a carrier isn't counted, and a method that doesn't hold a charge has no value for its levels. A defect that is positive at mid-gap acts as a donor, and one that is negative as an acceptor, while a neutral one may still be a deep trap. There two charges are given where a level lies within 0.1 eV, and a neutral defect's spread carrier counts as given up. The screening length is 2π times the in-plane polarisability. One-electron levels are Kohn–Sham eigenvalues above that method's valence band, aligned by the far atoms with no charge correction. They're among the ten bands on either side of the last filled one, less those that spread over the cell. Without spin or spin–orbit coupling each holds two electrons. HSE06's solid reservoirs have r²SCAN+rVV10's cells, which are scaled to its own minimum unless they hold layers, chains or molecules. In a limit that is rich in one of the host's elements, the monolayer sets the other's, and no further compound is considered. A method in which the monolayer is unstable against its elements has no such limits. Heights count from the bent sheet, and nearest atoms are in Å from the defect's middle, with z along the normal. Moments are Hirshfeld's. A small v is a vacancy.", "notes": ["Cd_Sn(0) is counted, in r²SCAN+rVV10 and the runs that start from it, with another shape. There: One Cd lies 0.50 Å along the normal from a site of Sn, with 6 S at 2.57 (×2), 2.59, 2.74 and 2.86 (×2) Å. Of the host's atoms, these have drawn together: S–S from 3.66 to 2.10 Å. Of the host's atoms, these have drawn apart: S–Sn from 2.57 to 3.67 Å and S–Sn from 2.57 to 3.68 Å. The sheet bends by 0.2 Å across the cell.", "In the screened hybrid the charge +2 isn't listed as stable, since it's the lowest only at Fermi levels where the perfect sheet itself traps carriers, or within 0.05 eV of those."], "host_values": {"lattice_constants_Å": {"HSE06": [3.66], "r²SCAN+rVV10": [3.655], "rev-vdW-DF2": [3.683]}, "bonds_in_HSE06_Å": {"Sn–S": [2.56]}, "band_gap_eV": {"HSE06": 2.52, "screened hybrid": 3.58, "r²SCAN+rVV10": 1.95, "rev-vdW-DF2": 1.48, "r²SCAN+rVV10 with spin–orbit coupling": 1.96, "G₀W₀ from r²SCAN, on HSE06's structure": 3.38}, "valence_band_from_the_vacuum_eV": {"HSE06": -7.44, "screened hybrid": -8.03, "r²SCAN+rVV10": -7.11, "rev-vdW-DF2": -6.95, "r²SCAN+rVV10 with spin–orbit coupling": -7.11}, "static_screening_length_in_r²SCAN+rVV10_Å": 46.2, "carriers_trapped_by_the_perfect_sheet": {"about": "In the same cells and methods, the sheet with no defect was searched for a pair of holes or of electrons that traps itself, from joined atoms and broken bonds, and in HSE06 for a single carrier, from a few distortions. A positive depth means that they are lower trapped than in the band, and a negative one that the state is metastable. No barrier to trapping was calculated, and none of this was checked against a measurement.", "states": [{"carriers": "two holes", "structure_in_HSE06": "Of the host's atoms, these have drawn together: S–S from 3.66 to 2.11 Å. Of the host's atoms, these have drawn apart: S–Sn from 2.56 to 3.73 Å and S–Sn from 2.56 to 3.74 Å. The sheet bends by 0.2 Å across the cell.", "transition": "(+2/0)", "above_the_valence_band_eV": {"HSE06": 0.08, "screened hybrid": 0.51, "r²SCAN+rVV10": -0.37}}]}, "formation_energy_eV_per_formula_unit": {"HSE06": -1.36, "r²SCAN+rVV10": -1.38, "rev-vdW-DF2": -1.11}}, "formation_energy_when_neutral_eV": {"caution": "Some of these results are doubtful; see the notes after them.", "from hcp Cd and α-Sn": {"HSE06": 1.77, "r²SCAN+rVV10": 2.03, "rev-vdW-DF2": 1.77}, "on the two limits": "They are lower bounds, since a guest's own compounds with the host's elements may form first, which can raise them by several eV.", "Sn-rich, with Cd from hcp Cd": {"HSE06": 1.77, "r²SCAN+rVV10": 2.03, "rev-vdW-DF2": 1.77}, "S-rich, with Cd from hcp Cd": {"HSE06": 0.41, "r²SCAN+rVV10": 0.65, "rev-vdW-DF2": 0.66}, "notes_on_the_results": {"caution": ["At the charge 0, r²SCAN+rVV10 has another shape or spin than HSE06, and rev-vdW-DF2 starts from that."]}}, "charge_with_the_Fermi_level_at_mid_gap": {"HSE06": "0", "screened hybrid": "0", "r²SCAN+rVV10": "0 or -1", "rev-vdW-DF2": "0"}, "charges_stable_within_the_gap": {"HSE06": [1, 0, -2], "screened hybrid": [1, 0, -1, -2]}, "charge_transition_levels": [{"transition": "(+2/+1)", "caution": "Some of these results are doubtful; see the notes after them.", "from_the_vacuum_eV": {"HSE06": -7.58, "screened hybrid": -7.77, "r²SCAN+rVV10": -7.73, "rev-vdW-DF2": -7.48, "r²SCAN+rVV10 with spin–orbit coupling": -7.73}, "above_the_valence_band_eV": {"HSE06": -0.14, "screened hybrid": 0.25, "r²SCAN+rVV10": -0.62, "rev-vdW-DF2": -0.53, "r²SCAN+rVV10 with spin–orbit coupling": -0.62}, "below_the_conduction_band_eV": {"HSE06": 2.66, "screened hybrid": 3.33, "r²SCAN+rVV10": 2.57, "rev-vdW-DF2": 2.02, "r²SCAN+rVV10 with spin–orbit coupling": 2.57}, "notes_on_the_results": {"caution": ["In HSE06 and the screened hybrid the perfect sheet's own level for trapped holes is deeper than this one or within 0.2 eV of it, so in this step the defect holds them little better, if at all. At the charge +2 the same atoms were 1.1 eV lower as another defect, in r²SCAN+rVV10's rough search, which isn't counted."]}}, {"transition": "(+1/0)", "caution": "Some of these results are doubtful; see the notes after them.", "from_the_vacuum_eV": {"HSE06": -6.64, "screened hybrid": -6.72, "r²SCAN+rVV10": -6.67, "rev-vdW-DF2": -6.64, "r²SCAN+rVV10 with spin–orbit coupling": -6.66}, "above_the_valence_band_eV": {"HSE06": 0.81, "screened hybrid": 1.31, "r²SCAN+rVV10": 0.45, "rev-vdW-DF2": 0.31, "r²SCAN+rVV10 with spin–orbit coupling": 0.45}, "below_the_conduction_band_eV": {"HSE06": 1.72, "screened hybrid": 2.28, "r²SCAN+rVV10": 1.51, "rev-vdW-DF2": 1.18, "r²SCAN+rVV10 with spin–orbit coupling": 1.51}, "notes_on_the_results": {"caution": ["At the charge 0, r²SCAN+rVV10 has another shape or spin than HSE06, and rev-vdW-DF2 starts from that."]}}, {"transition": "(0/-1)", "from_the_vacuum_eV": {"HSE06": -5.6, "screened hybrid": -5.87, "r²SCAN+rVV10": -6.04, "rev-vdW-DF2": -5.93, "r²SCAN+rVV10 with spin–orbit coupling": -6.04}, "above_the_valence_band_eV": {"HSE06": 1.84, "screened hybrid": 2.15, "r²SCAN+rVV10": 1.07, "rev-vdW-DF2": 1.01, "r²SCAN+rVV10 with spin–orbit coupling": 1.07}, "below_the_conduction_band_eV": {"HSE06": 0.68, "screened hybrid": 1.43, "r²SCAN+rVV10": 0.88, "rev-vdW-DF2": 0.47, "r²SCAN+rVV10 with spin–orbit coupling": 0.88}, "notes_on_the_results": {"caution": ["At the charge 0, r²SCAN+rVV10 has another shape or spin than HSE06, and rev-vdW-DF2 starts from that. In HSE06 the charge -1 is never the lowest (negative U)."]}}, {"transition": "(-1/-2)", "from_the_vacuum_eV": {"HSE06": -5.63, "screened hybrid": -5.67, "r²SCAN+rVV10": -5.42, "rev-vdW-DF2": -5.36, "r²SCAN+rVV10 with spin–orbit coupling": -5.42}, "above_the_valence_band_eV": {"HSE06": 1.81, "screened hybrid": 2.36, "r²SCAN+rVV10": 1.69, "rev-vdW-DF2": 1.58, "r²SCAN+rVV10 with spin–orbit coupling": 1.69}, "below_the_conduction_band_eV": {"HSE06": 0.71, "screened hybrid": 1.23, "r²SCAN+rVV10": 0.26, "rev-vdW-DF2": -0.1, "r²SCAN+rVV10 with spin–orbit coupling": 0.27}, "notes_on_the_results": {"caution": ["In HSE06 the charge -1 is never the lowest (negative U)."]}}, {"transition": "(0/-2)", "caution": "Some of these results are doubtful; see the notes after them.", "from_the_vacuum_eV": {"HSE06": -5.62, "screened hybrid": -5.77, "r²SCAN+rVV10": -5.73, "rev-vdW-DF2": -5.65, "r²SCAN+rVV10 with spin–orbit coupling": -5.73}, "above_the_valence_band_eV": {"HSE06": 1.83, "screened hybrid": 2.26, "r²SCAN+rVV10": 1.38, "rev-vdW-DF2": 1.3, "r²SCAN+rVV10 with spin–orbit coupling": 1.38}, "below_the_conduction_band_eV": {"HSE06": 0.7, "screened hybrid": 1.33, "r²SCAN+rVV10": 0.57, "rev-vdW-DF2": 0.19, "r²SCAN+rVV10 with spin–orbit coupling": 0.58}, "notes_on_the_results": {"caution": ["At the charge 0, r²SCAN+rVV10 has another shape or spin than HSE06, and rev-vdW-DF2 starts from that."]}}], "agreement_of_the_methods": "HSE06, r²SCAN+rVV10 and rev-vdW-DF2 agree on the sign of the formation energy from the elements, and span 0.26 eV, or 13% of the largest. HSE06, screened hybrid, r²SCAN+rVV10 and rev-vdW-DF2 agree on its charge at mid-gap, though a level lies close to there. From the vacuum, the 4 functionals' (+2/+1) levels span 0.29 eV, or 11% of HSE06's gap. From the vacuum, the 4 functionals' (+1/0) levels span 0.08 eV, or 3% of HSE06's gap. From the vacuum, the 4 functionals' (0/-1) levels span 0.44 eV, or 17% of HSE06's gap. From the vacuum, the 4 functionals' (-1/-2) levels span 0.31 eV, or 12% of HSE06's gap. From the vacuum, the 4 functionals' (0/-2) levels span 0.15 eV, or 6% of HSE06's gap.", "states": [{"charge": 2, "method": "HSE06", "net_spin_μB": 0, "structure": "One S lies 0.27 Å inwards and 1.09 Å sideways from a site of S, with 1 S at 2.06 Å, 1 Sn at 2.65 Å and 1 Cd at 2.83 Å. From it, that site's other neighbours are 1 Sn at 3.73 Å. One Cd lies 1.56 Å along the normal and 0.66 Å sideways from a site of Sn, with 4 S at 2.41, 2.45, 2.56 and 2.83 Å. From it, that site's other neighbours are 2 S at 3.33 and 3.75 Å. Those two sites are 2.56 Å apart. Of the host's atoms, these have drawn together: S–S from 3.59 to 2.09 Å. Of the host's atoms, these have drawn apart: S–Sn from 2.56 to 3.11 Å. The sheet bends by 0.4 Å across the cell.", "Bader_charges_e": ["S -0.44", "Cd +0.94"], "one_electron_levels_in_the_gap_eV": {"HSE06": ["0.17: filled, 92% on S, 7% on Sn", "0.33: filled, 91% on S, 5% on Sn", "2.35: empty, 65% on S, 34% on Sn"], "r²SCAN+rVV10 with spin–orbit coupling": ["0.12 (×2): filled", "0.26 (×2): filled", "1.74 (×2): empty"]}, "charge_correction_eV": 2.43, "nearest_atoms": ["S 0.34 -0.57 0.92", "Cd 0.05 0.04 -1.82", "S -0.81 2.22 0.54", "S -1.63 -0.90 1.39", "S -1.89 1.58 -1.14", "S -0.49 -2.30 -2.01", "S 1.73 1.77 -2.27", "Sn 1.24 -2.81 -0.18", "Sn 3.46 0.68 -0.72", "S 3.07 -1.58 -1.59", "S 3.01 2.51 0.90", "S -0.44 -3.94 1.33", "S 3.14 -3.58 1.34", "S 4.94 -0.38 1.13", "Sn -2.21 -2.82 -0.20", "Sn -4.02 0.54 0.03", "Sn 1.44 3.74 -0.68"], "next_states_found": [{"higher_by_eV": {"HSE06": 0.51}, "net_spin_μB": 2, "structure": "One S lies 0.51 Å outwards and 0.93 Å sideways from a site of S, with 1 S at 1.95 Å and 1 Sn at 2.73 Å. From it, that site's other neighbours are 1 Sn at 3.94 Å. One Cd lies 1.08 Å along the normal and 0.15 Å sideways from a site of Sn, with 4 S at 2.46 (×2), 2.49 and 2.80 Å. From it, that site's other neighbours are 1 S at 3.49 Å. Those two sites are 2.56 Å apart. Of the host's atoms, these have drawn apart: S–Sn from 2.56 to 4.02 Å. The sheet bends by 0.4 Å across the cell."}]}, {"charge": 1, "method": "HSE06", "net_spin_μB": 1, "structure": "One S lies 0.61 Å outwards and 0.91 Å sideways from a site of S, with 1 S at 1.96 Å and 1 Sn at 2.76 Å. From it, that site's other neighbours are 1 Sn at 4.09 Å. One S lies 0.61 Å outwards and 0.91 Å sideways from a site of S, with 1 S at 1.96 Å and 1 Sn at 2.76 Å. From it, that site's other neighbours are 1 Sn at 4.09 Å. One Cd lies 0.75 Å along the normal and 0.15 Å sideways from a site of Sn, with 4 S at 2.52 (×3) and 2.65 Å. The sheet bends by 0.3 Å across the cell.", "largest_moments_μB": ["S 0.46", "S 0.46"], "Bader_charges_e": ["S -0.19", "S -0.19", "Cd +0.93"], "one_electron_levels_in_the_gap_eV": {"HSE06": ["0.05: up, filled, 91% on S, 5% on Sn", "0.07 (×2): down, filled, 92% on S, 6% on Sn", "1.75: down, empty, 94% on S"], "r²SCAN+rVV10 with spin–orbit coupling": ["0.06: filled", "0.13 (×2): filled", "0.92: empty"]}, "charge_correction_eV": 0.62, "nearest_atoms": ["S 0.98 -0.51 1.96", "S -0.98 -0.51 1.96", "Cd 0.00 1.02 -0.97", "S 0.00 2.87 0.94", "S 0.00 -1.46 -1.38", "S 2.10 2.04 -1.94", "S -2.09 2.04 -1.94", "Sn -1.73 -2.43 0.14", "Sn 1.73 -2.43 0.14", "Sn 3.85 1.03 -0.50", "Sn -3.85 1.03 -0.50", "S 0.00 -3.64 1.58", "S -3.50 -1.26 -1.36", "S 3.51 -1.26 -1.36", "S -5.39 -0.07 1.30", "S 5.39 -0.07 1.30", "S 3.60 2.89 1.15", "S -3.60 2.89 1.15", "Sn -1.81 4.04 -0.35", "Sn 1.81 4.04 -0.35", "S -3.63 -3.32 1.54", "S 3.63 -3.32 1.54"], "next_states_found": [{"higher_by_eV": {"HSE06": 0.51}, "net_spin_μB": 1, "structure": "One S lies 0.65 Å beyond the sheet's outer plane of atoms, with 1 S at 2.03 Å and 1 Sn at 2.46 Å. One Cd lies 0.20 Å along the normal and 0.18 Å sideways from a site of Sn, with 5 S at 2.54, 2.56 (×2), 2.58 and 2.61 Å. A site of S is empty, and around it Sn–Sn is 4.06 Å, against 3.66 Å in the perfect sheet. Those two sites are 2.56 Å apart. Of the host's atoms, these have drawn apart: S–Sn from 2.56 to 3.30 Å. The sheet bends by 0.2 Å across the cell."}, {"higher_by_eV": {"HSE06": 1.2}, "net_spin_μB": 1, "structure": "One Cd lies 1.54 Å along the normal and 0.66 Å sideways from a site of Sn, with 4 S at 2.41, 2.45, 2.55 and 2.81 Å. From it, that site's other neighbours are 2 S at 3.41 and 3.69 Å. Around a taken site of Sn, S–S has closed from 3.66 to 3.19 Å. Of the host's atoms, these have drawn together: S–S from 3.66 to 2.06 Å and S–S from 3.59 to 2.10 Å. Of the host's atoms, these have drawn apart: S–Sn from 2.56 to 3.16 Å and S–Sn from 2.56 to 3.60 Å. The sheet bends by 0.4 Å across the cell."}]}, {"charge": 0, "method": "HSE06", "net_spin_μB": 0, "structure": "One S lies 0.60 Å beyond the sheet's outer plane of atoms, with 1 S at 2.03 Å and 1 Sn at 2.46 Å. One Cd lies 0.14 Å along the normal and 0.21 Å sideways from a site of Sn, with 5 S at 2.57, 2.63 (×3) and 2.65 Å. A site of S is empty, and around it Sn–Sn is 4.06 Å, against 3.66 Å in the perfect sheet. Those two sites are 2.56 Å apart. Of the host's atoms, these have drawn apart: S–Sn from 2.56 to 3.32 Å. The sheet bends by 0.1 Å across the cell.", "Bader_charges_e": ["S -0.34", "Cd +0.95"], "one_electron_levels_in_the_gap_eV": {"HSE06": ["0.10: filled, 90% on S, 6% on Sn", "0.23: filled, 92% on S, 8% on Sn", "0.42: filled, 90% on S, 6% on Cd"], "r²SCAN+rVV10 with spin–orbit coupling": ["0.19 (×2): filled", "0.41 (×2): filled", "0.75 (×2): filled"]}, "nearest_atoms": ["S 1.97 0.28 -2.08", "Cd -1.98 -0.73 0.17", "S 3.90 0.82 -1.80", "Sn 1.76 -0.85 0.10", "S -3.86 -1.79 1.57", "S -3.68 0.48 -1.43", "S -1.72 1.55 1.46", "S 0.05 -1.75 1.49", "S -1.80 -2.84 -1.41", "Sn 0.02 2.81 0.30", "S 1.79 -2.94 -1.45", "Sn -5.45 -0.63 0.01", "Sn -3.65 -3.78 0.03", "S 1.77 3.69 -1.35", "S 1.88 1.44 1.33", "Sn 3.70 2.67 -0.02", "Sn -3.62 2.51 0.02", "S -1.71 3.62 -1.37", "Sn -0.05 -3.88 0.03"], "next_states_found": [{"higher_by_eV": {"HSE06": 0.02}, "net_spin_μB": 0, "structure": "One Cd lies 0.52 Å along the normal from a site of Sn, with 6 S at 2.57 (×2), 2.59, 2.75 and 2.88 (×2) Å. Of the host's atoms, these have drawn together: S–S from 3.66 to 2.09 Å. Of the host's atoms, these have drawn apart: S–Sn from 2.56 to 3.74 Å (×2). The sheet bends by 0.3 Å across the cell."}, {"higher_by_eV": {"HSE06": 0.79}, "net_spin_μB": 2, "structure": "One Cd lies on a site of Sn, with 6 S at 2.62 Å."}]}, {"charge": -1, "method": "HSE06", "net_spin_μB": 1, "structure": "One Cd lies on a site of Sn, with 6 S at 2.61 (×4) and 2.75 (×2) Å.", "largest_moments_μB": ["S 0.21", "S 0.21", "S 0.20", "S 0.20", "Cd 0.05"], "Bader_charges_e": ["Cd +0.97"], "one_electron_levels_in_the_gap_eV": {"HSE06": ["0.22: up, filled, 91% on S, 5% on Sn", "0.40: up, filled, 91% on S, 5% on Cd", "0.54: down, filled, 91% on S, 5% on Cd", "1.08: down, empty, 89% on S, 7% on Cd"], "r²SCAN+rVV10 with spin–orbit coupling": ["0.12: filled", "0.31: filled", "0.49: filled", "0.61: filled", "0.71: empty"]}, "charge_correction_eV": 0.61, "nearest_atoms": ["Cd 0.00 0.00 0.00", "S -1.88 -1.12 1.41", "S 1.88 1.12 -1.42", "S 1.88 -1.12 1.42", "S -1.88 1.12 -1.43", "S 0.00 2.25 1.57", "S 0.00 -2.25 -1.58", "Sn -1.79 3.16 0.10", "Sn 1.79 -3.16 -0.11", "Sn 1.79 3.16 0.11", "Sn -1.79 -3.16 -0.12", "Sn 3.64 0.00 0.01", "Sn -3.64 0.00 -0.01"]}, {"charge": -2, "method": "HSE06", "net_spin_μB": 0, "structure": "One Cd lies on a site of Sn, with 6 S at 2.70 Å.", "Bader_charges_e": ["Cd +1.00"], "one_electron_levels_in_the_gap_eV": {"HSE06": ["0.00: filled, 93% on S, 5% on Sn", "0.12 (×2): filled, 92% on S, 8% on Sn", "0.17 (×2): filled, 92% on S, 8% on Sn", "0.68 (×2): filled, 91% on S, 6% on Cd"], "r²SCAN+rVV10 with spin–orbit coupling": ["0.07 (×6): filled", "0.12 (×2): filled", "0.18 (×4): filled", "0.77 (×4): filled"]}, "charge_correction_eV": 2.43, "nearest_atoms": ["Cd 0.00 0.00 0.00", "S -1.95 1.13 -1.48", "S 1.95 1.13 -1.49", "S 0.00 -2.25 -1.49", "S 1.95 -1.13 1.49", "S -1.95 -1.13 1.49", "S 0.00 2.25 1.49", "Sn -1.80 3.12 0.01", "Sn 1.80 -3.12 0.00", "Sn 1.80 3.12 0.00", "Sn -3.60 0.00 0.01", "Sn 3.60 0.00 0.00", "Sn -1.80 -3.12 0.00"]}], "lowest_neutral_shapes_of_the_search": [{"method": "r²SCAN+rVV10, roughly, in the small cell", "above_the_lowest_eV": 0.0, "net_spin_μB": 0, "structure": "One Cd lies 0.48 Å along the normal and 0.05 Å sideways from a site of Sn, with 6 S at 2.58 (×3), 2.72, 2.85 and 2.87 Å. Of the host's atoms, these have drawn together: S–S from 3.66 to 2.10 Å. Of the host's atoms, these have drawn apart: S–Sn from 2.57 to 3.70 Å and S–Sn from 2.57 to 3.72 Å."}, {"method": "r²SCAN+rVV10, roughly, in the small cell", "above_the_lowest_eV": 0.04, "net_spin_μB": 0, "structure": "One Cd lies 0.13 Å along the normal and 0.17 Å sideways from a site of Sn, with 5 S at 2.56, 2.59, 2.61, 2.66 and 2.71 Å. From it, that site's other neighbours are 1 S at 3.57 Å. Of the host's atoms, these have drawn together: S–S from 3.66 to 2.12 Å. Of the host's atoms, these have drawn apart: S–Sn from 2.57 to 3.62 Å."}, {"method": "r²SCAN+rVV10, roughly, in the small cell", "above_the_lowest_eV": 0.06, "net_spin_μB": 0, "structure": "One S lies 0.54 Å beyond the sheet's outer plane of atoms, with 1 S at 2.06 Å and 1 Sn at 2.48 Å. One Cd lies 0.08 Å along the normal and 0.18 Å sideways from a site of Sn, with 5 S at 2.59 (×2), 2.62 and 2.64 (×2) Å. A site of S is empty, and around it Sn–Sn is 3.97 Å, against 3.66 Å in the perfect sheet. Those two sites are 2.57 Å apart. Of the host's atoms, these have drawn apart: S–Sn from 2.57 to 3.22 Å."}, {"method": "r²SCAN+rVV10, roughly, in the small cell", "above_the_lowest_eV": 0.19, "net_spin_μB": 2, "structure": "One Cd lies on a site of Sn, with 6 S at 2.62 (×4) and 2.63 (×2) Å."}], "run_times": ["r²SCAN+rVV10 single point in our DFT code (36 atoms): 12 s on 4 vCPUs (AMD EPYC).", "r²SCAN+rVV10 rough relaxations of the search, up to eight in turn, in our DFT code, 20 runs (36 atoms): 25 to 666 s each on 4 vCPUs (AMD EPYC, Intel Xeon).", "relaxations with a learned potential, and not DFT (36 atoms): 10 s on one shared H100.", "relaxations with the learned potential PET-MAD, and not DFT (36 atoms): 110 s on 16 vCPUs (AMD EPYC).", "r²SCAN+rVV10 single point in our DFT code, 7 runs (108 atoms): 27 to 97 s each on 16 vCPUs (AMD EPYC, Intel Xeon).", "r²SCAN+rVV10 relaxation in our DFT code, 12 runs (108 atoms): 78 to 323 s each on 16 vCPUs (AMD EPYC, Intel Xeon).", "HSE06 single point in our DFT code (108 atoms): 14 s on one H100.", "HSE06 relaxation in our DFT code, 2 runs (108 atoms): 143 to 484 s each on 16 vCPUs (AMD EPYC, Intel Xeon).", "HSE06 relaxation in our DFT code, 14 runs (108 atoms): 14 to 48 s each on one H200.", "HSE06 search for a lower electronic state in our DFT code, 2 runs (108 atoms): 1,512 to 1,762 s each on 16 vCPUs (AMD EPYC 9755, Intel Xeon).", "r²SCAN+rVV10 search for a lower electronic state in our DFT code, 6 runs (108 atoms): 86 to 209 s each on 16 vCPUs (AMD EPYC, Intel Xeon).", "screened hybrid single point in our DFT code (108 atoms): 26 s on one H200.", "screened hybrid single point with a search for a lower electronic state in our DFT code (108 atoms): 871 s on 16 vCPUs (AMD EPYC).", "rev-vdW-DF2 single point in our DFT code (108 atoms): 23 s on 16 vCPUs (AMD EPYC).", "rev-vdW-DF2 relaxation with a search for a lower electronic state in our DFT code, 5 runs (108 atoms): 57 to 461 s each on 16 vCPUs (AMD EPYC, Intel Xeon).", "r²SCAN+rVV10 spin–orbit single point in our DFT code (108 atoms): 13 s on one H200.", "r²SCAN+rVV10 spin–orbit single point with a search for a lower electronic state in our DFT code (108 atoms): 123 s on 32 vCPUs (Intel Xeon).", "HSE06 search for a lower electronic state in our DFT code, 4 runs (108 atoms): 25 to 34 s each on one H200.", "screened hybrid single point with a search for a lower electronic state in our DFT code, 4 runs (108 atoms): 37 to 95 s each on one H200.", "r²SCAN+rVV10 spin–orbit single point with a search for a lower electronic state in our DFT code, 4 runs (108 atoms): 11 to 27 s each on one H200."]}